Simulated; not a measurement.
{"formula": "LiBC", "space_group": "P6_3/mmc", "property": "phonon spectrum", "method": {"name": "harmonic phonons by finite displacements in r²SCAN", "program": "The DFT code for the forces and phonopy 4.13 for the interpolation, with our own scripts for the force constants and sums", "known_error": "In our tests of r²SCAN on insulators without moments, the highest optical frequency at Γ, without any longitudinal shift, was typically 1.3% from the measured one (91 crystals) and the entropy at 298 K 1.2% (62), with nine in ten within about 6 and 4%, but one soft polar mode was 30% too low."}, "notes": ["The force constants are from frozen waves at 14 distinct wavevectors, on a superlattice that is at least 14 Å across.", "The LO–TO splitting is from Born charges and ε∞ found by perturbation theory with r²SCAN.", "The optical frequencies at Γ are without the shift of the longitudinal modes.", "The sums over the modes are given whether or not the crystal survives to each temperature, and leave out anharmonicity and thermal expansion.", "An instability between the calculated wavevectors could be missed, as could a weak one to a uniform strain.", "The Debye temperature is that of a Debye spectrum with the same mean frequency, and can lie far from the usual one, which rests on the sound waves.", "The dispersion's lines are in the reciprocal axes of the conventional cell, and run from Γ up to the wave that doubles the primitive cell. A point with * is interpolated, which is least sure for the lowest branches, and can make a real mode imaginary. At ζ = 0 the longitudinal modes have their shift for that direction."], "structure": {"cell": {"a": 2.74, "c": 7.003}, "sites": [["Li", "2a", 0, 0, 0], ["B", "2c", "1/3", "2/3", 0.25], ["C", "2d", "1/3", "2/3", 0.75]], "relaxed_in": "r²SCAN", "starting_structure": "a calculated one from the Materials Project"}, "values": {"has_imaginary_modes": false, "highest_frequency_cm-1": 1277, "optical_frequencies_at_gamma_cm-1": [178, 178, 308, 308, 308, 359, 359, 403, 525, 822, 843, 1175, 1175, 1183, 1183], "highest_longitudinal_frequency_at_gamma_cm-1": 1277, "frequencies_at_zone_boundary_cm-1": {"A": [116, 116, 116, 116, 210, 210, 339, 339, 339, 339, 535, 535, 841, 841, 1180, 1180, 1180, 1180], "M": [338, 349, 356, 361, 408, 415, 445, 467, 532, 539, 699, 726, 1005, 1013, 1035, 1035, 1057, 1063], "L": [347, 347, 355, 355, 419, 419, 454, 454, 536, 536, 712, 712, 1010, 1010, 1036, 1036, 1059, 1059]}, "dispersion_cm-1": {"(ζ, 0, 0)": {"ζ = 0": [0, 0, 0, 178, 178, 308, 308, 308, 359, 387, 403, 525, 822, 843, 1175, 1183, 1183, 1277], "ζ = 1/8*": [89, 187, 275, 284, 296, 317, 349, 366, 379, 398, 435, 472, 821, 835, 1151, 1157, 1208, 1271], "ζ = 1/4*": [187, 299, 309, 337, 381, 386, 409, 411, 416, 445, 632, 642, 802, 810, 1096, 1101, 1211, 1239], "ζ = 3/8*": [294, 338, 354, 359, 363, 380, 448, 453, 502, 514, 749, 762, 854, 861, 1053, 1053, 1153, 1163], "ζ = 1/2": [338, 349, 356, 361, 408, 415, 445, 467, 532, 539, 699, 726, 1005, 1013, 1035, 1035, 1057, 1063]}, "(ζ, ζ, 0)": {"ζ = 0": [0, 0, 0, 178, 178, 308, 308, 308, 359, 387, 403, 525, 822, 843, 1175, 1183, 1183, 1277], "ζ = 1/6": [212, 320, 331, 351, 375, 384, 416, 417, 528, 529, 662, 669, 790, 797, 1080, 1084, 1193, 1213], "ζ = 1/4*": [305, 355, 356, 380, 384, 420, 425, 447, 708, 709, 722, 732, 836, 836, 1028, 1035, 1088, 1097], "ζ = 1/3": [351, 357, 359, 359, 426, 426, 442, 442, 689, 689, 828, 833, 923, 923, 943, 943, 1008, 1042], "ζ = 1/2": [338, 349, 356, 361, 408, 415, 445, 467, 532, 539, 699, 726, 1005, 1013, 1035, 1035, 1057, 1063]}, "(0, 0, ζ)": {"ζ = 0": [0, 0, 0, 178, 178, 308, 308, 308, 359, 359, 525, 535, 840, 843, 1175, 1175, 1183, 1183], "ζ = 1/8*": [30, 30, 57, 173, 173, 301, 311, 311, 357, 357, 526, 536, 840, 842, 1175, 1175, 1183, 1183], "ζ = 1/4*": [60, 60, 112, 159, 159, 281, 319, 319, 353, 353, 529, 536, 840, 842, 1177, 1177, 1182, 1182], "ζ = 3/8*": [89, 89, 139, 139, 163, 250, 329, 329, 347, 347, 533, 536, 841, 842, 1179, 1179, 1182, 1182], "ζ = 1/2": [116, 116, 116, 116, 210, 210, 339, 339, 339, 339, 535, 535, 841, 841, 1180, 1180, 1180, 1180]}}, "density_of_states": {"bin_width_cm-1": 100, "percent_of_modes": [0, 1, 5, 26, 17, 5, 4, 10, 6, 4, 12, 7, 3]}, "mean_frequency_cm-1": 637, "mean_frequency_by_element_cm-1": {"Li": 387, "B": 796, "C": 727}, "debye_temperature_of_the_mean_frequency_K": 1221, "widest_gap_cm-1": 0, "zero_point_energy_meV_per_atom": 118.4, "vibrational_free_energy_meV_per_atom": {"50 K": 118, "100 K": 118, "200 K": 116, "298 K": 110, "600 K": 64, "1000 K": -44}, "vibrational_entropy_J_per_K_mol_atoms": {"50 K": 0.1, "100 K": 0.6, "200 K": 4.1, "298 K": 8.3, "600 K": 20.1, "1000 K": 31.2}, "isochoric_heat_capacity_J_per_K_mol_atoms": {"50 K": 0.2, "100 K": 2.1, "200 K": 8.4, "298 K": 13.0, "600 K": 20.2, "1000 K": 23.0}, "isochoric_specific_heat_at_298_K_J_per_g_K": 1.32, "mean_on_site_force_constant_N_per_m": {"Li": 64, "B": 454, "C": 448}, "rms_displacement_along_one_axis_at_298_K_Å": {"Li": 0.099, "B": 0.059, "C": 0.062}, "rms_displacement_along_one_axis_at_0_K_Å": {"Li": 0.081, "B": 0.049, "C": 0.051}, "rms_displacement_by_axis_at_298_K_Å": {"Li": {"c": 0.104, "perpendicular to c": 0.096}, "B": {"c": 0.07, "perpendicular to c": 0.053}, "C": {"c": 0.08, "perpendicular to c": 0.05}}}, "measured": ["The measured highest infrared-active phonon that isn't an LO mode is 1174 cm⁻¹, at room temperature, by infrared reflectivity, on a pressed powder pellet (Hlinka et al., arXiv:cond-mat/0309066, 2003).", "A measured frequency includes anharmonicity, which a harmonic one leaves out, and a mode that the measurement doesn't see can lie higher.", "Measured: highest zone-centre phonon 1180 cm⁻¹ (hexagonal, ordered B-C layers, infrared reflectivity).", "Measured: highest zone-centre phonon 1174 cm⁻¹ (hexagonal layered, powder, 300 K, infrared reflectivity with oscillator fit).", "Measured: highest zone-centre phonon 1172 cm⁻¹ (powder, 295 K, micro-Raman)."], "ground_state": {"method": "r²SCAN", "program": "dft", "energy_above_hull_meV_per_atom": 0, "magnetic_order": "none"}, "notes_on_the_results": {"notes": ["The zone's boundary is listed only where a wave doubles the cell. The softest mode there has 44% of its kinetic energy on C, 39% on B and 17% on Li, and moves the atoms mostly perpendicular to c.", "The spectrum has no gap wider than 6 cm⁻¹.", "The remaining notes are on the crystal's structure and ground state.", "At its size, the gap in r²SCAN is typically 20 to 40% too narrow, by our tests, and can be under half the real one."]}, "run_times": {"this_property": ["r²SCAN single point, 7 runs (6 atoms, 864 k-points): 6 to 12 s each on 4 vCPUs (AMD EPYC), summing to 74 s.", "r²SCAN single point, 46 runs: from 8 s (12 atoms, 432 k-points) to 24 s (36 atoms, 144 k-points) on 16 vCPUs (AMD EPYC), summing to 12 min.", "r²SCAN DFPT permittivity and Born charges with their ground state (6 atoms, 400 k-points, 1,792-point k-mesh for the density and further k-points of its own for the field's response): 16 s on 4 vCPUs (Intel Xeon 6975P-C).", "phonopy, phonon spectrum and thermal properties from given force constants (6 atoms): 3 s on 4 vCPUs (AMD EPYC).", "phonopy, phonon density of states from given force constants (6 atoms): 3 s on 4 vCPUs (AMD EPYC).", "phonopy, phonon dispersion from given force constants (6 atoms): 2 s on 4 vCPUs (AMD EPYC).", "Together these used 3.2 vCPU-hours."]}}